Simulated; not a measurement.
{"formula": "KTaB2O6", "space_group": "Pmn2_1", "property": "large polarons", "method": {"name": "r²SCAN, by Fröhlich's model and Feynman's solution of it, from the band masses, the Born charges and the vibrations at Γ", "program": "dft", "known_error": "In our tests on six simple semiconductors and halides, the electrons' coupling lay within 20% of the value that follows from measurements in five (listed by Devreese, arXiv:cond-mat/0004497) and was half of it in CuCl (whose measured phonon we took from memory), and holes, edges of d or f bands and compounds of Pb, Bi or Po weren't tested."}, "notes": ["Spin–orbit coupling is left out. Where an edge is made of the levels of Ta, other than s levels, it can change that carrier's mass severalfold, and the other values change with the mass.", "Masses are in electron masses, at the polar phonons' energy from each band edge, and α is the Fröhlich coupling. The model leaves out short-range forces, which can trap a carrier whatever its α.", "Here k is in the reciprocal vectors of the cell that is given.", "The remaining notes are on the crystal's structure and ground state.", "In a wide-gap oxide of Ti, V, Nb, Ta, Mo or W, the gap in r²SCAN is typically 0 to 15% below the measured edge of absorption, by our tests."], "caution": "Some of these results are doubtful; see the notes after them.", "structure": {"cell": {"a": 7.429, "b": 3.91, "c": 9.285}, "sites": [["K", "2a", 0, 0.0279, 0], ["Ta", "2a", 0, 0.3125, 0.3923], ["B", "4b", 0.1661, 0.5156, 0.6808], ["O", "2a", 0, 0.5433, 0.7513], ["O", "2a", 0, 0.8414, 0.3929], ["O", "4b", 0.1833, 0.3617, 0.5509], ["O", "4b", 0.191, 0.3407, 0.2478]], "relaxed_in": "r²SCAN", "starting_structure": "a calculated one from the Materials Project"}, "values": {"electron_frohlich_coupling": null, "electron_polaron_binding_meV": null, "electron_polaron_mass_m_e": null, "hole_frohlich_coupling": null, "hole_polaron_binding_meV": null, "hole_polaron_mass_m_e": null, "mean_longitudinal_polar_phonon_meV": null}, "ground_state": {"method": "r²SCAN", "program": "dft", "energy_above_hull_meV_per_atom": 13, "magnetic_order": "none"}, "notes_on_the_results": {"notes": ["A vibration at Γ is too near zero to tell whether the crystal would distort. It lies at 13i cm⁻¹, and its kinetic energy is 66% O, 12% B, 11% Ta and 10% K.", "ε∞ is 3.05. What follows is for the undistorted crystal, and leaves out any vibration that stays imaginary with the long wave's own field. By the others, 1/ε∞ − 1/ε₀, as a mean over directions, is 0.242. The longitudinal polar modes that screen most lie between 15 and 180 meV. One mean stands for them only roughly. Of all this, only ε∞ counts as a value.", "Electrons, at Γ: the conductivity mass is 1.2, and α uses ⟨√m⟩² = 1.4. Summed over the polar modes, α is 4.44, and with a mean phonon of 65 meV the length √(ħ/2mω) is 6.5 Å. The polaron is bound by 310 meV, and its mass is 5.0. With the band's anisotropy, the coupling is taken to add to the polaron's mass as α = 5.13 would in a round band. By direction and band, the masses run from about 0.66 to 2.9 or more, so one mass stands for them only roughly. Another valley at the zone-boundary point k = (0.5, 0, 0.5), 0.12 eV further from the gap, is left out. None of these numbers for the electrons counts as a value, since the crystal may distort.", "Holes, at the zone-boundary point k = (0, 0.5, 0): the conductivity mass is 2.2, and α uses ⟨√m⟩² = 3.3, over 2 bands. Summed over the polar modes, α is 6.87, and with a mean phonon of 65 meV the length √(ħ/2mω) is 4.2 Å. The polaron is bound by 517 meV, and its mass is 59. With the band's anisotropy, the coupling is taken to add to the polaron's mass as α = 7.76 would in a round band. The bands' mixing, which is left out, would make the polaron heavier. By direction and band, the masses run from about 1.1 to 31 or more, so one mass stands for them only roughly. The polaron's binding and mass are unsure, since so strongly coupled a carrier may well trap itself and hop, which a large polaron's model doesn't describe. None of these numbers for the holes counts as a value, since the crystal may distort, and since in r²SCAN another valley at the zone-boundary point k = (0.5, 0.5, 0.5), or a flat stretch of the band, lies within 0.05 eV of their edge, and the model leaves that out."]}, "run_times": {"this_property": ["r²SCAN DFPT Γ-point phonons, permittivity and Born charges with their ground state (20 atoms, 40 k-points, further k-points of its own for the field's response): 42 s on 16 vCPUs (AMD EPYC).", "r²SCAN single point with band energies, 2 runs (20 atoms, 40 k-points, bands at 56 k-points): 6 to 12 s each on 16 vCPUs.", "r²SCAN single point with band energies, 5 runs (20 atoms, 40 k-points): from 15 s (bands at 4 k-points) to 17 s (bands at 14 k-points) on 4 vCPUs (Intel Xeon), summing to 79 s.", "Together these used 21 vCPU-minutes."]}}